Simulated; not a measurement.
{"formula": "Nb5Mo4Al", "space_group": "P4/mmm", "property": "Bader charges", "method": {"name": "r²SCAN, with Bader's analysis of the density", "program": "our DFT code", "known_error": "In our tests on over 100 crystals, our DFT code's and VASP's mean charges of an element differed by 0.01 e in the median, and by about 0.3 e at most, in perchlorates, where our DFT code's match a calculation with all the electrons."}, "notes": ["Sites are numbered by element in the order of the structure's list, and are given only where an element's atoms differ by 0.05 e or more.", "A Bader charge is not an oxidation state: in a salt it's usually smaller, and in an alloy it also counts how the atoms share the space.", "Our own script averages the atoms' charges, and gives any maximum of the density on a bond between two like atoms of a non-metal or metalloid to those atoms.", "Electrons between the atoms, as in an electride, count as an atom's unless the density has a maximum there."], "structure": {"cell": {"a": 3.263, "c": 15.72}, "sites": [["Nb", "1a", 0, 0, 0], ["Nb", "2g", 0, 0, 0.2018], ["Nb", "2g", 0, 0, 0.3998], ["Mo", "2h", 0.5, 0.5, 0.102], ["Mo", "2h", 0.5, 0.5, 0.3066], ["Al", "1d", 0.5, 0.5, 0.5]], "relaxed_in": "r²SCAN", "starting_structure": "a calculated one from the Alexandria database"}, "values": {"mean_charges_e": {"Nb": 0.5, "Mo": -0.61, "Al": -0.06}, "charges_of_unlike_sites_e": {"Nb1": 0.59, "Nb2": 0.62, "Nb3": 0.34}, "mean_basin_volumes_Å3": {"Nb": 15.7, "Mo": 18.5, "Al": 14.5}}, "ground_state": {"method": "r²SCAN", "program": "our DFT code", "energy_above_hull_meV_per_atom": 36, "magnetic_order": "none"}, "run_times": {"this_property": ["Our DFT code, r²SCAN single point with Bader charges (10 atoms, 512 k-points): 39 s on 4 vCPUs (AMD EPYC)."]}}